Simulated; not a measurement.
{"material": "Ruddlesden–Popper Sr₄Ti₃O₁₀ with 2 La for Sr and 2 Al for Ti in 2 formula units, in the lowest arrangement found, stress-free", "wanted": "its permittivity, soft modes and gap, as a capacitor's dielectric", "series": ["Ruddlesden–Popper Sr₄Ti₃O₁₀ with n times 1 La for Sr and 1 Al for Ti, in the lowest arrangement found, stress-free: the share changes", "Ruddlesden–Popper Sr₄Ti₃O₁₀ with 2 La for Sr and 2 M for Ti in 2 formula units, in the lowest arrangement found, stress-free: M changes", "Ruddlesden–Popper Sr₄Ti₃O₁₀ with 2 La for Sr in 2 formula units, made neutral, in the lowest arrangement found, stress-free: what makes it neutral changes"], "method": "Plane-wave PAW DFT in VASP 6.6.1 (a patched build, r10), at 0 K and without spin, in a neutral periodic cell, Sr₆La₂Ti₄Al₂O₂₀. It has a cutoff of 600 eV, mostly the GW potentials, a correction for Pulay stress, and 16 k-points, moved a quarter of a step off Γ. The learned potential PET-MAD relaxed all 114 distinct arrangements of the added and missing atoms. It then searched for distortions from 222 shaken starts, and PBEsol relaxed its lowest 6 minima and went on from the lowest. The arrangements had two searches, of which the second and longer favoured symmetric ones, and replaced the first only if PBEsol put it 3 meV per formula unit lower. As the cell repeats, its added La and Al atoms form endless sheets of sites under 4 Å apart. Each functional relaxed the atoms and the lattice itself, and went on downhill wherever a vibration at Γ was unstable, alone or with a strain, whose stiffness was taken from the learned potential. So only distortions with this cell's period were tried. Force constants are by central differences: along all 99 directions in PBEsol, and along the soft and polar ones (20 in r²SCAN+rVV10 and 18 in the LDA) in the others, with PBEsol's between the rest. Optical permittivities and Born charges are by perturbation theory, which VASP doesn't have for meta-GGAs. So each permittivity that is labelled r²SCAN+rVV10 has that functional's structure and forces, but PBEsol's optical part and Born charges on that structure. For fields of 1 MV/cm, the atoms are relaxed at fixed strain under the field's forces on their zero-field Born charges, with the symmetry that the field leaves. Gaps are on a finer mesh through Γ. A hybrid's is for the r²SCAN+rVV10 structure, as PBEsol's gap there plus the hybrid's change from it on a coarse mesh. The dielectric-dependent hybrid is PBE0 with its share of exact exchange set to 1 over PBEsol's mean optical permittivity there.", "definitions": "Permittivities are relative and at fixed strain, for one domain with classical ions at 0 K, and have no part from moving walls, hopping defects or carriers. a, b and c are the conventional axes of the ideal Ruddlesden–Popper structure, as this cell deforms them. Where it shears them, values along a, b and c are along the three perpendicular directions that lie nearest to them. A mean is a third of the trace. A numerical range is for every force constant being 0.1 eV/Å² stiffer or softer, and a permittivity is given as over a value where a direction that carries a dipole is too flat to resolve. The permittivity between two fields is the change in electric displacement over the change in field, each applied to the relaxed cell. An axis's soft mode is the lowest transverse vibration that gives at least a tenth of the ions' permittivity along it, or else the one that gives most. Where several give about a tenth, a slight change in the forces can change which that is. A negative frequency is an imaginary one. A polar distortion is one that allows a polarisation which the ions on their ideal sites wouldn't, and may be only a dopant's off-centring. Shifts are from the nearest ideal sites, less the anions' mean shift. Their polarisation has no part from the electrons, and includes that of the atoms that move around a dopant or vacancy, which isn't ferroelectricity. Space groups hold within 0.012 Å, and coordinations are Hoppe's effective ones. A cell's framework is the bonds of the cations on Ti's sites, up to 1.3 times each one's mean length. The cell counts as its phase while it keeps most of the ideal framework's bonds, gains few others, and keeps roughly its shape, so it may be tilted, distorted, or rebuilt around a dopant.", "known_errors": ["Against measurements, where the first method is judged by marks that were set beforehand. In these checks alone, a cell with any polar distortion counts as having a 1/ε of 0, since none of the measured crystals is ferroelectric.", "1/ε of titanates and KTaO₃ at room temperature, in r²SCAN+rVV10, PBEsol and the LDA: 5 values are off by a mean 46%, 61% and 32%, or with signs −43%, −61% and −12% (mark 20%). That misses. Scored again afterwards, with each polar cell's own permittivity: 5 values are off by a mean 36%, 42% and 32%, or with signs −33%, −41% and −12%.", "1/ε of rutile, titanates and BaZrO₃ under 50 K, in r²SCAN+rVV10, PBEsol and the LDA: 6 values are off by a mean 32%, 49% and 31%, or with signs −27%, −49% and −2.7% (mark 20%). That misses.", "1/ε between undoped oxides or their axes, in r²SCAN+rVV10, PBEsol and the LDA: 20 changes are off by 23%, 24% and 26% of their mean size (mark 50%); the sign is right in 20, 20 and 20 of 20 (mark 80%). That passes. Scored again afterwards, with each polar cell's own permittivity: 20 changes are off by 24%, 26% and 26% of their mean size; the sign is right in 20, 19 and 20 of 20.", "1/ε with doping or alloying, in rutile, perovskites and MgO, where Al in rutile has only a sign, in r²SCAN+rVV10, PBEsol and the LDA: 7 changes are off by 132%, 122% and 136% of their mean size (mark 50%); the sign is right in 8, 5 and 7 of 10 (mark 80%). That misses. Scored again afterwards, with each polar cell's own permittivity: 7 changes are off by 62%, 72% and 63% of their mean size; the sign is right in 8, 6 and 7 of 10.", "Whether a crystal, alloy or strained film is ferroelectric when cold, in r²SCAN+rVV10, PBEsol and the LDA: it's right in 17, 15 and 17 of 19 (mark 80%). That passes.", "SrTiO₃'s permittivity between ±1 MV/cm at room temperature, from a fit that is probably extrapolated, and which of two directions in rutile a field lowers more, in r²SCAN+rVV10, PBEsol and the LDA: 1 value is off by 39%, 54% and 17%, or with signs 39%, 54% and 17% (mark 30%); the sign is right in 1, 1 and 1 of 1 (mark 100%). That misses.", "Undoped oxides' soft modes at room temperature, in r²SCAN+rVV10, PBEsol and the LDA: 11 values are off by a mean 17%, 27% and 15%, or with signs −14%, −27% and −9% (mark 15%). That misses.", "Undoped oxides' lattice constants at room temperature, in r²SCAN+rVV10, PBEsol and the LDA: 12 values are off by a mean 0.2%, 0.3% and 1.2%, or with signs −0.2%, −0.3% and −1.2% (mark 0.5%). That passes.", "Undoped oxides' optical permittivity, which for the first method is PBEsol's on its structure, in r²SCAN+rVV10, PBEsol and the LDA: 7 values are off by a mean 15%, 16% and 15%, or with signs 15%, 16% and 15% (mark 10%). That misses.", "Undoped oxides' gaps, mostly optical ones, in HSE06, the dielectric-dependent hybrid, r²SCAN+rVV10, PBEsol and the LDA: 18 values are off by a mean 8%, 6%, 29%, 42% and 40%, or with signs −2.6%, 3.0%, −29%, −42% and −40% (mark 10%); 11 changes are off by 38%, 20%, 38%, 48% and 43% of their mean size (mark 50%); the sign is right in 10, 11, 10, 9 and 10 of 11 (mark 80%). That passes.", "A ferroelectric cell's permittivity is that of one frozen domain. So a dopant or strain that makes it more polar can lower it here, and yet raise it at room temperature, by bringing the Curie point nearer. No such permittivity has a check against measurements.", "A finer k-mesh moved a soft mode's force constant by up to 0.1 eV/Å² in rutile, anatase and SrTiO₃, which is about 3% of a permittivity of 100, and 30% of one of 1,000. Equivalent axes can differ by as much. Four cases were repeated whole on finer meshes, which moved their gaps by under 1%.", "In the first 63 repeats in Quantum ESPRESSO, with other potentials, PBEsol's 1/ε differed by a median 3%. Soft crystals differed more: KTaO₃'s permittivity was about 330 here and 2,500 there, and BaO's 109 and 75.", "A doped cell is one arrangement, and not an average over them. So the arrangement, and the cell's shape, can decide the sign of a change, and of a trend with the share.", "The learned potential slightly favours polar forms. Of the first 135 cells that were searched again from another seed, two ended lower, by 1 and 4 meV per formula unit. "], "doubts": ["Some of these results are doubtful; see the notes after them."], "static_permittivity_along_a_b_c": {"r²SCAN+rVV10": [50.2, 50.2, 23.8], "PBEsol": [56.2, 56.3, 25.0], "LDA": [48.6, 48.7, 23.4]}, "mean_static_permittivity": {"r²SCAN+rVV10": 41.4, "PBEsol": 45.8, "LDA": 40.2}, "principal_static_permittivities": {"r²SCAN+rVV10": [23.8, 50.1, 50.3], "PBEsol": [25.0, 54.9, 57.6], "LDA": [23.4, 48.4, 48.9]}, "optical_permittivity_along_a_b_c": {"PBEsol on the r²SCAN+rVV10 structure": [5.21, 5.21, 4.99], "PBEsol": [5.19, 5.19, 4.99], "LDA": [5.2, 5.2, 5.0]}, "along b (the most polarisable axis in PBEsol)": {"static_permittivity's_numerical_range": {"r²SCAN+rVV10": [48.9, 51.8], "PBEsol": [54.4, 59.9], "LDA": [47.2, 50.7]}, "permittivity_between_fields_of_±1_MV_per_cm": {"r²SCAN+rVV10": 49.2, "PBEsol": 55.1, "LDA": 47.9}, "polarisation_gained_in_each_field_uC_per_cm2": {"r²SCAN+rVV10": [4.27, 4.27], "PBEsol": [4.79, 4.79], "LDA": [4.16, 4.15]}, "energy_stored_in_each_field_J_per_cm3": {"r²SCAN+rVV10": [2.11, 2.11], "PBEsol": [2.37, 2.36], "LDA": [2.06, 2.05]}}, "soft_mode_along_a_b_c_per_cm": {"r²SCAN+rVV10": [148, 153, 187], "PBEsol": [138, 142, 180], "LDA": [142, 151, 190]}, "its_share_of_the_ions'_permittivity": {"r²SCAN+rVV10": [0.18, 0.52, 0.36], "PBEsol": [0.31, 0.47, 0.27], "LDA": [0.22, 0.44, 0.29]}, "the_cell's_lowest_and_highest_optical_vibration_per_cm": {"PBEsol": [39, 840]}, "gap_eV": {"r²SCAN+rVV10": 2.36, "PBEsol": 1.98, "LDA": 1.97, "HSE06": 3.48, "dielectric-dependent hybrid": 3.71}, "dielectric-dependent_hybrid's_share_of_exact_exchange": 0.195, "space_group": {"r²SCAN+rVV10": "C2, whose arrangement is itself polar", "PBEsol": "P1, with a polar distortion", "LDA": "P1, with a polar distortion"}, "a_b_c_A": {"r²SCAN+rVV10": [3.849, 3.849, 27.947], "PBEsol": [3.845, 3.845, 27.889], "LDA": [3.809, 3.809, 27.652]}, "angles_deg": {"r²SCAN+rVV10": [90.0, 90.0, 90.0], "PBEsol": [90.1, 90.1, 90.1], "LDA": [90.0, 90.0, 90.0]}, "volume_per_formula_unit_A3": {"r²SCAN+rVV10": 207.04, "PBEsol": 206.13, "LDA": 200.55}, "mean_polar_shift_of_Ti_along_a_b_c_A": {"r²SCAN+rVV10": [0.0, 0.0, -0.014], "PBEsol": [0.001, 0.001, -0.015], "LDA": [0.0, 0.0, -0.014]}, "polarisation_of_the_ions'_shifts_by_formal_charges_uC_per_cm2": {"r²SCAN+rVV10": 1.5, "PBEsol": 1.4, "LDA": 1.3}, "mean_angle_at_the_anions_that_join_octahedra_deg": {"r²SCAN+rVV10": 175.4, "PBEsol": 172.4, "LDA": 173.0}, "what_explains_them_in_r²SCAN+rVV10": {"by_element": {"Sr": {"mean_bond_A": 2.684, "shortest_bond_A": 2.457, "coordination": 9.8, "largest_shift_A": 0.08, "mean_PBEsol_born_charge_along_a_b_c_e": [2.46, 2.46, 2.81]}, "La": {"mean_bond_A": 2.683, "shortest_bond_A": 2.585, "coordination": 11.8, "largest_shift_A": 0.02, "mean_PBEsol_born_charge_along_a_b_c_e": [4.45, 4.44, 3.74]}, "Al": {"mean_bond_A": 1.907, "shortest_bond_A": 1.883, "coordination": 6.0, "largest_shift_A": 0.04, "mean_PBEsol_born_charge_along_a_b_c_e": [3.77, 3.77, 3.44]}, "Ti": {"mean_bond_A": 1.944, "shortest_bond_A": 1.889, "coordination": 6.0, "largest_shift_A": 0.08, "mean_PBEsol_born_charge_along_a_b_c_e": [6.24, 6.24, 5.42]}, "O": {"largest_shift_A": 0.13, "mean_PBEsol_born_charge_along_a_b_c_e": [-2.81, -2.81, -2.65]}}, "framework's_bonds": {"ideal": 36, "lost": 0, "new": 0}, "valence_edge": {"over_the_mean_potential_at_the_oxygen_cores_eV": 122.02, "elements'_shares": {"O": 0.97}}, "conduction_edge": {"over_the_mean_potential_at_the_oxygen_cores_eV": 124.38, "elements'_shares": {"Ti": 0.95}}}, "changes": {"from": "Ruddlesden–Popper Sr₄Ti₃O₁₀, stress-free", "1000 over the mean static permittivity": {"r²SCAN+rVV10": 18.7, "PBEsol": 19.8, "LDA": 18.2, "methods_agree_on_the_sign": "yes"}, "the permittivity between fields of ±1 MV/cm along the most polarisable axis": {"r²SCAN+rVV10": -97.8, "PBEsol": -116.9, "LDA": -87.1, "methods_agree_on_the_sign": "yes"}, "the gap, in eV": {"r²SCAN+rVV10": 0.09, "PBEsol": 0.11, "LDA": 0.09, "HSE06": 0.08, "dielectric-dependent hybrid": 0.26, "methods_agree_on_the_sign": "yes"}}, "r²SCAN+rVV10_structure": {"cell_A": [[3.849, 3.849, 0.0], [3.85, -3.85, 0.0], [-1.924, -1.924, -13.973]], "fractional_positions": {"Sr": "0.2045 0.5000 0.4090; 0.0682 0.5000 0.1365; 0.7028 0.0000 0.4057; 0.2979 0.0000 0.5958; 0.5680 0.0000 0.1360; 0.7987 0.5000 0.5973", "La": "0.4312 0.0000 0.8625; 0.9314 0.5000 0.8628", "Al": "0.3600 0.5000 0.7201; 0.0003 0.0000 0.0005", "Ti": "0.1380 0.0000 0.2759; 0.8604 0.0000 0.7207; 0.6410 0.5000 0.2820; 0.5004 0.5000 0.0008", "O": "0.1117 0.2579 0.7287; 0.1221 0.7527 0.7286; 0.2924 0.5000 0.5849; 0.4294 0.5000 0.8587; 0.3855 0.2542 0.2763; 0.6065 0.2473 0.7286; 0.2090 0.0000 0.4181; 0.7915 0.0000 0.5831; 0.0676 0.0000 0.1352; 0.9318 0.0000 0.8636; 0.2570 0.2339 0.9938; 0.3926 0.7529 0.2762; 0.6170 0.7421 0.7287; 0.2308 0.7399 0.9939; 0.8908 0.7458 0.2763; 0.8837 0.2471 0.2762; 0.7099 0.5000 0.4198; 0.5680 0.5000 0.1360; 0.7368 0.7661 0.9938; 0.7631 0.2601 0.9939"}}, "notes_on_the_results": {"doubts": ["The cell has a polar distortion in PBEsol and the LDA but not in r²SCAN+rVV10, so their static permittivities may lie on opposite sides of a polar instability.", "In PBEsol and the LDA the cell is polar, so its permittivity may be a frozen ferroelectric's, and far from that at room temperature.", "In the LDA a vibration is so flat that the space group, and the directions of any tilts or polarisation, aren't settled."]}, "run_times": ["a search with the learned potential PET-MAD (34 atoms): 206 s on 16 vCPUs (Intel Xeon).", "a search with the learned potential PET-MAD (34 atoms): 476 s on 32 vCPUs (AMD EPYC).", "PBEsol relaxation in VASP, 8 runs (34 atoms): 211 to 1,253 s each on 32 vCPUs (AMD EPYC, Intel Xeon).", "PBEsol forces on displaced atoms in VASP, 17 runs (34 atoms): 991 to 2,228 s each on 32 vCPUs (AMD EPYC, Intel Xeon).", "r²SCAN+rVV10 relaxation in VASP, 2 runs (34 atoms): 2,001 to 2,666 s each on 32 vCPUs (AMD EPYC).", "PBEsol permittivity and Born charges by perturbation theory in VASP, 2 runs (34 atoms): 1,622 to 2,724 s each on 32 vCPUs (AMD EPYC).", "r²SCAN+rVV10 forces on displaced atoms in VASP, 9 runs (34 atoms): 648 to 1,007 s each on 32 vCPUs (AMD EPYC, Intel Xeon).", "r²SCAN+rVV10 relaxation under constant forces in VASP (34 atoms): 1,348 s on 32 vCPUs (Intel Xeon).", "r²SCAN+rVV10 levels on a fine mesh in VASP (34 atoms): 329 s on 32 vCPUs (AMD EPYC).", "PBEsol relaxation under constant forces in VASP, 2 runs (34 atoms): 561 to 897 s each on 32 vCPUs (AMD EPYC).", "PBEsol levels on a fine mesh in VASP, 2 runs (34 atoms): 166 to 274 s each on 32 vCPUs (AMD EPYC, Intel Xeon).", "LDA relaxation in VASP (34 atoms): 1,109 s on 32 vCPUs (AMD EPYC).", "LDA forces on displaced atoms in VASP, 4 runs (34 atoms): 508 to 1,099 s each on 32 vCPUs (AMD EPYC, Intel Xeon).", "LDA permittivity and Born charges by perturbation theory in VASP (34 atoms): 2,653 s on 32 vCPUs (AMD EPYC).", "LDA relaxation under constant forces in VASP, 2 runs (34 atoms): 230 to 586 s each on 32 vCPUs (AMD EPYC, Intel Xeon).", "LDA levels on a fine mesh in VASP (34 atoms): 205 s on 32 vCPUs (AMD EPYC).", "HSE06 single point in VASP (34 atoms): 1,290 s on 32 vCPUs (AMD EPYC).", "dielectric-dependent hybrid single point in VASP (34 atoms): 1,176 s on 32 vCPUs (AMD EPYC)."]}